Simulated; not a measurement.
{"formula": "CuInO2", "space_group": "R-3m", "property": "dielectric response", "method": {"name": "r²SCAN perturbation theory, at 0 K", "program": "dft", "known_error": "In our tests against measurements, in r²SCAN, electronic permittivities under 5, in transition metals' compounds, were typically 10% off (4 crystals), and static ones under 20 were 4% off (85, mostly measured at room temperature)."}, "notes": ["In our tests on crystals that have gaps under 1.5 eV and no Pb or Bi, the electronic permittivity was up to 40% off.", "Our six compounds of Cu had electronic permittivities 15 to 38% too high.", "The indices and the reflectance, at normal incidence, hold well below the gap and above the vibrations, and the polarisability is by Clausius and Mossotti's relation. A single permittivity is a mean over directions, and the single index and the reflectance follow from the mean electronic permittivity. The principal indices are listed lowest first, and the birefringence is their spread.", "Tensors have x along a and y in the plane of a and b, and a Born tensor is that of the atom at its site's listed position, with a row for each direction of the field.", "The listed frequencies are harmonic, at Γ and transverse, with each degenerate set given once. Stability away from Γ wasn't calculated.", "The remaining notes are on the crystal's structure and ground state.", "r²SCAN binds monovalent Cu in oxides too weakly against divalent Cu and the metal, by about 0.1 eV for each Cu atom in our test against measurement. So it makes Cu₂O unstable against CuO and Cu, though the real one is stable.", "r²SCAN puts Cu's and Ag's filled d levels too high, so such a compound's gap is typically 0.8 to 1.5 eV too narrow, and can close."], "structure": {"cell": {"a": 3.307, "c": 17.317}, "sites": [["Cu", "3a", 0, 0, 0], ["In", "3b", 0, 0, 0.5], ["O", "6c", 0, 0, 0.1056]], "relaxed_in": "r²SCAN", "starting_structure": "a measured one from the Crystallography Open Database"}, "values": {"static_permittivity": 8.22, "electronic_permittivity": 4.99, "ionic_permittivity": 3.23, "refractive_index": 2.23, "principal_refractive_indices": [2.096, 2.299, 2.299], "birefringence": 0.203, "reflectance_below_the_gap": 0.146, "electronic_polarisability_Å3_per_formula_unit": 7.45, "static_permittivity_tensor": [[9.0, 0, 0], [0, 9.0, 0], [0, 0, 6.66]], "electronic_permittivity_tensor": [[5.29, 0, 0], [0, 5.29, 0], [0, 0, 4.39]], "born_charges_e": [{"site": "Cu", "mean": 0.68, "tensor": [[0.25, 0, 0], [0, 0.25, 0], [0, 0, 1.54]]}, {"site": "In", "mean": 3.26, "tensor": [[3.51, 0, 0], [0, 3.51, 0], [0, 0, 2.78]]}, {"site": "O", "mean": -1.97, "tensor": [[-1.88, 0, 0], [0, -1.88, 0], [0, 0, -2.16]]}], "infrared_active_frequencies_cm-1": [128, 271, 379, 616], "permittivity_that_each_adds": [0.21, 0.26, 2.26, 0.49], "other_optical_frequencies_cm-1": [346, 671], "highest_polar_longitudinal_frequency_cm-1": 715}, "measured": ["The measured highest Raman-active phonon that isn't an LO mode is 678 cm⁻¹, by Raman scattering (quoted by Garg and Rao, Crystals, 2018).", "A measured frequency includes anharmonicity, which a harmonic one leaves out, and a mode that the measurement doesn't see can lie higher."], "ground_state": {"method": "r²SCAN", "program": "dft", "energy_above_hull_meV_per_atom": 21, "magnetic_order": "none"}, "notes_on_the_results": {"notes": ["Of the 3.23 that the ions add to the mean permittivity, 2.26 comes from the vibration at 379 cm⁻¹ (kinetic energy 83% O and 15% In), 0.49 from that at 616 cm⁻¹ (77% O and 22% Cu) and 0.26 from that at 271 cm⁻¹ (48% Cu and 44% In). The lowest vibration that adds 0.1 or more is at 128 cm⁻¹ (68% Cu and 30% In), and adds 0.21. The polar vibrations' mean frequency, weighted by what each adds and taken over inverse squares, is 309 cm⁻¹.", "The lowest optical vibration's kinetic energy is 68% Cu and 30% In, and the highest one's 100% O.", "The structure's symmetry forbids piezoelectricity."]}, "run_times": {"this_property": ["r²SCAN DFPT Γ-point phonons, permittivity and Born charges with their ground state (4 atoms, 500 k-points, 600-point k-mesh for the field's response in a reduced basis): 2.3 min on 16 vCPUs (Intel Xeon)."]}}